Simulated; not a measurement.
{"material": "amorphous Ta₀.₆B₀.₄O₂.₁ on GaN", "family": "amorphous insulators on GaN and silicon carbide", "design": {"channel": "GaN", "host": "Ta", "guest": "B", "share": 0.4, "nitrogen": 0}, "what": "one periodic stack of amorphous Ta₀.₆B₀.₄O₂.₁ and GaN(0001), with two interfaces", "formula": "Ga120Ta22B14H18N120O85", "method": "Quenched from the melt with the learned potential PET-MAD, and partly relaxed in r²SCAN with the channel's inner planes held. The barriers use this stack's line-up, HSE06 edges for the channel, and dielectric-dependent PBE0 edges for the vibrating glass. The channel is two mirrored halves, whose backs are capped with hydrogen and face each other across a gap.", "check_against_measurements": {"summary": "Barriers for holes were compared with 18 photoemission values from three groups, mostly of simple oxides on GaN. A change of insulator within one group's values was 0.63 eV off, against 1.03 eV for predicting no change, but among the metal oxides alone it was hardly better than predicting no change. Barriers for electrons failed the same check (1.6 eV off, no better than no change), and oxynitrides, the interface's own dipole and the other properties are unchecked.", "properties": {"barrier for holes": {"bar": "missed, with an error in a change of 0.63 eV, where 0.5 was allowed and predicting no change gives 1.03", "least_change_taken_as_resolved": "0.65 eV"}}, "failed": {"barrier for electrons": "an error in a change of 1.63 eV, against a bar of 0.50 and 1.60 for predicting no change"}}, "known_limit": "Against 12 measured cases on GaN and SiC, ten of this method's conduction edges were within about 0.8 eV, as often high as low. MgO's was about 3 eV too low, and that of an oxide of Al and Ti 1.5 eV too high. So a change in the barrier for electrons between insulators was no better than predicting none.", "caveats": ["By our own rule, a cell is partly crystallised if its cations' strongest Bragg peak is over half a perfect crystal's. Glassy ones have 0.15 to 0.4 of it, and some lie between.", "The hybrid's gaps of these glasses can miss those of real films by about 2 eV either way. Silica's is 9.9 eV against a measured 8.9 (Afanas'ev and Stesmans, 2000), and MgO's barriers on GaN are 2.3 eV for holes and 0.1 for electrons, against a measured 1.2 and 2.8 (Supardan and colleagues, 2019)."], "against_photoemission": "This very pair wasn't compared. In the check's Ta₂O₅ on GaN, the insulator's conduction edge over the channel's valence edge is 0.78 eV above one group's measured value, and the barrier for holes is 0.44 eV above one group's measured value. This design may miss by another amount.", "quench_ps": 13.8, "partly_crystallised": false, "strongest_bragg_peak_of_the_cations": 0.204, "barriers_ev": {"electrons": 1.547, "holes": 1.745}, "r2scan_gap_at_one_k_point_ev": 2.122, "largest_force_left_ev_angstrom": 0.717, "structure_from_learned_potential": {"lattice_angstrom": [[9.567, 5.524, 0.0], [-9.567, 5.524, 0.0], [0.0, 0.0, 46.581]], "sites_fractional": [["Ga", 0.9989, 0.5028, 0.6045], ["Ga", 0.1663, 0.8325, 0.6003], ["Ga", 0.0008, 0.0037, 0.6027], ["Ga", 0.1581, 0.3305, 0.6019], ["Ga", 0.3347, 0.6667, 0.6037], ["Ga", 0.3316, 0.1641, 0.6016], ["Ga", 0.494, 0.4959, 0.599], ["Ga", 0.6669, 0.8366, 0.6048], ["Ga", 0.5065, 0.0053, 0.6004], ["Ga", 0.6709, 0.3407, 0.602], ["Ga", 0.8331, 0.6707, 0.5997], ["Ga", 0.8219, 0.1573, 0.6022], ["N", 0.1665, 0.6636, 0.5894], ["N", 0.3345, 0.0009, 0.587], ["N", 0.1691, 0.1686, 0.5882], ["N", 0.3256, 0.4969, 0.588], ["N", 0.5003, 0.8338, 0.5891], ["N", 0.4989, 0.3295, 0.5885], ["N", 0.6633, 0.6672, 0.5882], ["N", 0.8328, 0.9967, 0.5882], ["N", 0.6659, 0.1748, 0.5872], ["N", 0.8375, 0.5051, 0.5878], ["N", 0.0019, 0.8381, 0.5883], ["N", 0.9891, 0.332, 0.5896], ["Ga", 0.1667, 0.6654, 0.5471], ["Ga", 0.3339, 0.0006, 0.546], ["Ga", 0.1671, 0.1669, 0.5466], ["Ga", 0.3315, 0.4996, 0.5465], ["Ga", 0.5003, 0.8329, 0.5471], ["Ga", 0.5, 0.3319, 0.5464], ["Ga", 0.6665, 0.6678, 0.5465], ["Ga", 0.833, 0.999, 0.5468], ["Ga", 0.6668, 0.168, 0.5461], ["Ga", 0.8345, 0.5002, 0.5464], ["Ga", 0.0006, 0.8348, 0.5464], ["Ga", 0.9978, 0.3334, 0.5473], ["N", 0.0, 0.5, 0.5328], ["N", 0.1667, 0.8333, 0.5328], ["N", 0.0, 0.0, 0.5328], ["N", 0.1667, 0.3333, 0.5328], ["N", 0.3333, 0.6667, 0.5328], ["N", 0.3333, 0.1667, 0.5328], ["N", 0.5, 0.5, 0.5328], ["N", 0.6667, 0.8333, 0.5328], ["N", 0.5, 0.0, 0.5328], ["N", 0.6667, 0.3333, 0.5328], ["N", 0.8333, 0.6667, 0.5328], ["N", 0.8333, 0.1667, 0.5328], ["Ga", 0.0, 0.5, 0.4908], ["Ga", 0.1667, 0.8333, 0.4908], ["Ga", 0.0, 0.0, 0.4908], ["Ga", 0.1667, 0.3333, 0.4908], ["Ga", 0.3333, 0.6667, 0.4908], ["Ga", 0.3333, 0.1667, 0.4908], ["Ga", 0.5, 0.5, 0.4908], ["Ga", 0.6667, 0.8333, 0.4908], ["Ga", 0.5, 0.0, 0.4908], ["Ga", 0.6667, 0.3333, 0.4908], ["Ga", 0.8333, 0.6667, 0.4908], ["Ga", 0.8333, 0.1667, 0.4908], ["N", 0.1667, 0.6667, 0.4771], ["N", 0.3333, 1.0, 0.4771], ["N", 0.1667, 0.1667, 0.4771], ["N", 0.3333, 0.5, 0.4771], ["N", 0.5, 0.8333, 0.4771], ["N", 0.5, 0.3333, 0.4771], ["N", 0.6667, 0.6667, 0.4771], ["N", 0.8333, 1.0, 0.4771], ["N", 0.6667, 0.1667, 0.4771], ["N", 0.8333, 0.5, 0.4771], ["N", 0.0, 0.8333, 0.4771], ["N", 1.0, 0.3333, 0.4771], ["Ga", 0.1667, 0.6667, 0.4351], ["Ga", 0.3333, 1.0, 0.4351], ["Ga", 0.1667, 0.1667, 0.4351], ["Ga", 0.3333, 0.5, 0.4351], ["Ga", 0.5, 0.8333, 0.4351], ["Ga", 0.5, 0.3333, 0.4351], ["Ga", 0.6667, 0.6667, 0.4351], ["Ga", 0.8333, 1.0, 0.4351], ["Ga", 0.6667, 0.1667, 0.4351], ["Ga", 0.8333, 0.5, 0.4351], ["Ga", 0.0, 0.8333, 0.4351], ["Ga", 1.0, 0.3333, 0.4351], ["N", 0.0, 0.5, 0.4213], ["N", 0.1667, 0.8333, 0.4213], ["N", 0.0, 0.0, 0.4213], ["N", 0.1667, 0.3333, 0.4213], ["N", 0.3333, 0.6667, 0.4213], ["N", 0.3333, 0.1667, 0.4213], ["N", 0.5, 0.5, 0.4213], ["N", 0.6667, 0.8333, 0.4213], ["N", 0.5, 0.0, 0.4213], ["N", 0.6667, 0.3333, 0.4213], ["N", 0.8333, 0.6667, 0.4213], ["N", 0.8333, 0.1667, 0.4213], ["Ga", 0.0, 0.5, 0.3793], ["Ga", 0.1667, 0.8333, 0.3793], ["Ga", 0.0, 0.0, 0.3793], ["Ga", 0.1667, 0.3333, 0.3793], ["Ga", 0.3333, 0.6667, 0.3793], ["Ga", 0.3333, 0.1667, 0.3793], ["Ga", 0.5, 0.5, 0.3793], ["Ga", 0.6667, 0.8333, 0.3793], ["Ga", 0.5, 0.0, 0.3793], ["Ga", 0.6667, 0.3333, 0.3793], ["Ga", 0.8333, 0.6667, 0.3793], ["Ga", 0.8333, 0.1667, 0.3793], ["N", 0.1667, 0.6667, 0.3656], ["N", 0.3333, 1.0, 0.3656], ["N", 0.1667, 0.1667, 0.3656], ["N", 0.3333, 0.5, 0.3656], ["N", 0.5, 0.8333, 0.3656], ["N", 0.5, 0.3333, 0.3656], ["N", 0.6667, 0.6667, 0.3656], ["N", 0.8333, 1.0, 0.3656], ["N", 0.6667, 0.1667, 0.3656], ["N", 0.8333, 0.5, 0.3656], ["N", 0.0, 0.8333, 0.3656], ["N", 1.0, 0.3333, 0.3656], ["H", 0.3333, 1.0, 0.3437], ["H", 0.1667, 0.1667, 0.3437], ["H", 0.3333, 0.5, 0.3437], ["H", 0.5, 0.8333, 0.3437], ["H", 0.6667, 0.6667, 0.3437], ["H", 0.6667, 0.1667, 0.3437], ["H", 0.8333, 0.5, 0.3437], ["H", 0.0, 0.8333, 0.3437], ["H", 1.0, 0.3333, 0.3437], ["Ga", 0.9993, 0.4987, 0.9993], ["Ga", 0.1632, 0.8346, 0.0003], ["Ga", 0.9947, 0.001, 0.0014], ["Ga", 0.1648, 0.3338, 1.0], ["Ga", 0.3357, 0.6696, 0.9987], ["Ga", 0.3312, 0.1683, 0.0014], ["Ga", 0.4988, 0.5011, 0.9992], ["Ga", 0.6662, 0.8359, 0.0003], ["Ga", 0.4956, 0.0002, 0.0008], ["Ga", 0.6621, 0.3299, 0.0003], ["Ga", 0.8286, 0.6621, 0.0005], ["Ga", 0.8338, 0.167, 0.0011], ["N", 0.167, 0.6686, 0.0122], ["N", 0.3292, 0.9999, 0.0145], ["N", 0.1638, 0.1665, 0.0141], ["N", 0.3327, 0.5024, 0.0128], ["N", 0.4995, 0.835, 0.0138], ["N", 0.4973, 0.3347, 0.0143], ["N", 0.6646, 0.6683, 0.0138], ["N", 0.8308, 0.0003, 0.015], ["N", 0.6647, 0.1645, 0.0138], ["N", 0.8314, 0.4961, 0.0135], ["N", 0.9948, 0.8314, 0.0137], ["N", 0.9994, 0.3346, 0.0149], ["Ga", 0.1669, 0.6667, 0.055], ["Ga", 0.3329, 0.9999, 0.056], ["Ga", 0.1664, 0.167, 0.0558], ["Ga", 0.3335, 0.5005, 0.055], ["Ga", 0.5001, 0.8334, 0.0555], ["Ga", 0.4999, 0.3339, 0.0558], ["Ga", 0.6663, 0.6669, 0.0555], ["Ga", 0.8329, 0.0001, 0.0562], ["Ga", 0.6667, 0.1664, 0.0556], ["Ga", 0.8334, 0.4992, 0.0554], ["Ga", 0.9992, 0.8329, 0.0556], ["Ga", 0.0002, 0.3337, 0.0559], ["N", 0.0, 0.5, 0.0695], ["N", 0.1667, 0.8333, 0.0695], ["N", 0.0, 0.0, 0.0695], ["N", 0.1667, 0.3333, 0.0695], ["N", 0.3333, 0.6667, 0.0695], ["N", 0.3333, 0.1667, 0.0695], ["N", 0.5, 0.5, 0.0695], ["N", 0.6667, 0.8333, 0.0695], ["N", 0.5, 0.0, 0.0695], ["N", 0.6667, 0.3333, 0.0695], ["N", 0.8333, 0.6667, 0.0695], ["N", 0.8333, 0.1667, 0.0695], ["Ga", 0.0, 0.5, 0.1115], ["Ga", 0.1667, 0.8333, 0.1115], ["Ga", 0.0, 0.0, 0.1115], ["Ga", 0.1667, 0.3333, 0.1115], ["Ga", 0.3333, 0.6667, 0.1115], ["Ga", 0.3333, 0.1667, 0.1115], ["Ga", 0.5, 0.5, 0.1115], ["Ga", 0.6667, 0.8333, 0.1115], ["Ga", 0.5, 0.0, 0.1115], ["Ga", 0.6667, 0.3333, 0.1115], ["Ga", 0.8333, 0.6667, 0.1115], ["Ga", 0.8333, 0.1667, 0.1115], ["N", 0.1667, 0.6667, 0.1253], ["N", 0.3333, 1.0, 0.1253], ["N", 0.1667, 0.1667, 0.1253], ["N", 0.3333, 0.5, 0.1253], ["N", 0.5, 0.8333, 0.1253], ["N", 0.5, 0.3333, 0.1253], ["N", 0.6667, 0.6667, 0.1253], ["N", 0.8333, 1.0, 0.1253], ["N", 0.6667, 0.1667, 0.1253], ["N", 0.8333, 0.5, 0.1253], ["N", 0.0, 0.8333, 0.1253], ["N", 1.0, 0.3333, 0.1253], ["Ga", 0.1667, 0.6667, 0.1673], ["Ga", 0.3333, 1.0, 0.1673], ["Ga", 0.1667, 0.1667, 0.1673], ["Ga", 0.3333, 0.5, 0.1673], ["Ga", 0.5, 0.8333, 0.1673], ["Ga", 0.5, 0.3333, 0.1673], ["Ga", 0.6667, 0.6667, 0.1673], ["Ga", 0.8333, 1.0, 0.1673], ["Ga", 0.6667, 0.1667, 0.1673], ["Ga", 0.8333, 0.5, 0.1673], ["Ga", 0.0, 0.8333, 0.1673], ["Ga", 1.0, 0.3333, 0.1673], ["N", 0.0, 0.5, 0.181], ["N", 0.1667, 0.8333, 0.181], ["N", 0.0, 0.0, 0.181], ["N", 0.1667, 0.3333, 0.181], ["N", 0.3333, 0.6667, 0.181], ["N", 0.3333, 0.1667, 0.181], ["N", 0.5, 0.5, 0.181], ["N", 0.6667, 0.8333, 0.181], ["N", 0.5, 0.0, 0.181], ["N", 0.6667, 0.3333, 0.181], ["N", 0.8333, 0.6667, 0.181], ["N", 0.8333, 0.1667, 0.181], ["Ga", 0.0, 0.5, 0.223], ["Ga", 0.1667, 0.8333, 0.223], ["Ga", 0.0, 0.0, 0.223], ["Ga", 0.1667, 0.3333, 0.223], ["Ga", 0.3333, 0.6667, 0.223], ["Ga", 0.3333, 0.1667, 0.223], ["Ga", 0.5, 0.5, 0.223], ["Ga", 0.6667, 0.8333, 0.223], ["Ga", 0.5, 0.0, 0.223], ["Ga", 0.6667, 0.3333, 0.223], ["Ga", 0.8333, 0.6667, 0.223], ["Ga", 0.8333, 0.1667, 0.223], ["N", 0.1667, 0.6667, 0.2368], ["N", 0.3333, 1.0, 0.2368], ["N", 0.1667, 0.1667, 0.2368], ["N", 0.3333, 0.5, 0.2368], ["N", 0.5, 0.8333, 0.2368], ["N", 0.5, 0.3333, 0.2368], ["N", 0.6667, 0.6667, 0.2368], ["N", 0.8333, 1.0, 0.2368], ["N", 0.6667, 0.1667, 0.2368], ["N", 0.8333, 0.5, 0.2368], ["N", 0.0, 0.8333, 0.2368], ["N", 1.0, 0.3333, 0.2368], ["H", 0.3333, 1.0, 0.2587], ["H", 0.1667, 0.1667, 0.2587], ["H", 0.3333, 0.5, 0.2587], ["H", 0.5, 0.8333, 0.2587], ["H", 0.6667, 0.6667, 0.2587], ["H", 0.6667, 0.1667, 0.2587], ["H", 0.8333, 0.5, 0.2587], ["H", 0.0, 0.8333, 0.2587], ["H", 1.0, 0.3333, 0.2587], ["O", 0.519, 0.799, 0.9017], ["B", 0.0384, 0.2528, 0.8782], ["O", 0.4562, 0.8239, 0.6786], ["O", 0.895, 0.7886, 0.8119], ["O", 0.4001, 0.5933, 0.6875], ["O", 0.139, 0.428, 0.7502], ["O", 0.9077, 0.2125, 0.8671], ["O", 0.9882, 0.002, 0.9611], ["O", 0.3998, 0.2825, 0.8368], ["O", 0.4667, 0.9336, 0.7686], ["O", 0.2109, 0.648, 0.6782], ["O", 0.1453, 0.8539, 0.9606], ["Ta", 0.5749, 0.2855, 0.8343], ["Ta", 0.664, 0.5406, 0.9346], ["O", 0.4637, 0.994, 0.9613], ["O", 0.4767, 0.4666, 0.6379], ["O", 0.2782, 0.8028, 0.914], ["O", 0.216, 0.04, 0.8168], ["B", 0.0846, 0.1689, 0.6511], ["B", 0.321, 0.9821, 0.642], ["O", 0.5529, 0.3756, 0.7306], ["Ta", 0.1991, 0.6561, 0.8364], ["O", 0.8132, 0.8603, 0.7668], ["Ta", 0.3009, 0.5006, 0.773], ["O", 0.5171, 0.6046, 0.8561], ["O", 0.7854, 0.017, 0.9078], ["Ta", 0.6134, 0.0959, 0.7852], ["Ta", 0.7379, 0.1621, 0.8885], ["B", 0.8914, 0.8675, 0.7436], ["O", 0.2241, 0.9071, 0.7512], ["O", 0.3125, 0.2064, 0.7263], ["O", 0.4855, 0.2845, 0.6837], ["B", 0.3034, 0.991, 0.8115], ["O", 0.1899, 0.7722, 0.8667], ["O", 0.4597, 0.0112, 0.6403], ["O", 0.7233, 0.8497, 0.8389], ["O", 0.2065, 0.9487, 0.6949], ["O", 0.0098, 0.4835, 0.9601], ["O", 0.6816, 0.4846, 0.8296], ["Ta", 0.1026, 0.7978, 0.7222], ["O", 0.1498, 0.3318, 0.9612], ["O", 0.9439, 0.9787, 0.7254], ["O", 0.9923, 0.9176, 0.9135], ["O", 0.2977, 0.0609, 0.9132], ["B", 0.0476, 0.3402, 0.7305], ["O", 0.1712, 0.5065, 0.854], ["O", 0.8177, 0.0972, 0.739], ["O", 0.1644, 0.1917, 0.6763], ["O", 0.9327, 0.7705, 0.7378], ["O", 0.2198, 0.6118, 0.7953], ["B", 0.4869, 0.5771, 0.8299], ["B", 0.1673, 0.7457, 0.895], ["O", 0.6899, 0.8699, 0.961], ["Ta", 0.1472, 0.9923, 0.9391], ["O", 0.6915, 0.2687, 0.8069], ["O", 0.0985, 0.2859, 0.6389], ["B", 0.0833, 0.6113, 0.6691], ["Ta", 0.7556, 0.204, 0.715], ["O", 0.2557, 0.8522, 0.8055], ["O", 0.5676, 0.1021, 0.6956], ["O", 0.3839, 0.6785, 0.7552], ["Ta", 0.5991, 0.997, 0.6676], ["Ta", 0.5421, 0.6137, 0.6629], ["O", 0.6499, 0.7854, 0.6438], ["Ta", 0.8318, 0.9293, 0.8053], ["O", 0.8479, 0.67, 0.6388], ["Ta", 0.4418, 0.8536, 0.9331], ["O", 0.8601, 0.1763, 0.962], ["B", 0.9344, 0.0969, 0.7296], ["B", 0.5878, 0.3451, 0.7044], ["O", 0.408, 0.7636, 0.8389], ["Ta", 0.2001, 0.2045, 0.8273], ["Ta", 0.8655, 0.6387, 0.8334], ["O", 0.8051, 0.626, 0.9619], ["O", 0.3102, 0.1039, 0.643], ["O", 0.4653, 0.5702, 0.8033], ["O", 0.7809, 0.0938, 0.6859], ["O", 0.7081, 0.7161, 0.9175], ["O", 0.793, 0.5242, 0.9076], ["O", 0.7275, 0.0261, 0.7969], ["O", 0.8997, 0.6906, 0.8713], ["O", 0.3854, 0.4142, 0.7531], ["O", 0.7, 0.0476, 0.6318], ["Ta", 0.2842, 0.7737, 0.7679], ["O", 0.9466, 0.3587, 0.7174], ["O", 0.1455, 0.6675, 0.7377], ["Ta", 0.5624, 0.8201, 0.8617], ["O", 0.4507, 0.0865, 0.8121], ["O", 0.7122, 0.3803, 0.6408], ["O", 0.6169, 0.2947, 0.9621], ["O", 0.0028, 0.0786, 0.8122], ["O", 0.6235, 0.0074, 0.8598], ["O", 0.7251, 0.374, 0.7], ["Ta", 0.4805, 0.182, 0.9341], ["Ta", 0.8086, 0.5323, 0.6652], ["O", 0.0118, 0.0365, 0.6412], ["O", 0.9988, 0.6451, 0.6872], ["O", 0.675, 0.577, 0.6823], ["O", 0.8389, 0.2998, 0.9145], ["O", 0.9984, 0.5942, 0.8244], ["O", 0.3158, 0.1524, 0.9614], ["O", 0.6474, 0.2562, 0.867], ["O", 0.5281, 0.3477, 0.9159], ["O", 0.129, 0.2251, 0.8618], ["O", 0.0001, 0.5322, 0.646], ["B", 0.9102, 0.6234, 0.8962], ["O", 0.2196, 0.3414, 0.8025], ["Ta", 0.8203, 0.9046, 0.9312], ["Ta", 0.9975, 0.3277, 0.9416], ["Ta", 0.2927, 0.144, 0.6878], ["O", 0.3784, 0.7122, 0.9596], ["O", 0.5198, 0.5093, 0.9603], ["O", 0.6614, 0.1943, 0.751], ["O", 0.0534, 0.2205, 0.7254], ["B", 0.4162, 0.3319, 0.7371], ["O", 0.3673, 0.6474, 0.6413], ["B", 0.3481, 0.6761, 0.671], ["O", 0.5596, 0.0771, 0.9137], ["O", 0.2118, 0.8539, 0.6388], ["O", 0.0394, 0.6621, 0.9068], ["O", 0.075, 0.2999, 0.9054]]}, "structure_after_r2scan": {"lattice_angstrom": [[9.567, 5.524, 0.0], [-9.567, 5.524, 0.0], [0.0, 0.0, 46.581]], "sites_fractional": [["Ga", 0.0033, 0.5038, 0.6048], ["Ga", 0.1663, 0.8315, 0.6001], ["Ga", 0.0041, 0.0054, 0.6029], ["Ga", 0.1654, 0.3309, 0.6029], ["Ga", 0.338, 0.6677, 0.6037], ["Ga", 0.3352, 0.1627, 0.6019], ["Ga", 0.4982, 0.4979, 0.5993], ["Ga", 0.6699, 0.8342, 0.6038], ["Ga", 0.5051, 0.0027, 0.5996], ["Ga", 0.6742, 0.3417, 0.6026], ["Ga", 0.8368, 0.671, 0.5997], ["Ga", 0.8255, 0.1604, 0.6026], ["N", 0.1695, 0.6643, 0.5892], ["N", 0.3351, 0.9999, 0.5868], ["N", 0.173, 0.1685, 0.5882], ["N", 0.3299, 0.4981, 0.5883], ["N", 0.5044, 0.8342, 0.5887], ["N", 0.5016, 0.3304, 0.589], ["N", 0.6674, 0.6678, 0.5881], ["N", 0.8345, 0.9986, 0.5887], ["N", 0.6667, 0.1734, 0.5877], ["N", 0.8411, 0.5052, 0.588], ["N", 0.0036, 0.8393, 0.5881], ["N", 0.9953, 0.3321, 0.5908], ["Ga", 0.167, 0.6654, 0.547], ["Ga", 0.3336, 0.0004, 0.5458], ["Ga", 0.1677, 0.1669, 0.5467], ["Ga", 0.3319, 0.4996, 0.5466], ["Ga", 0.5006, 0.8328, 0.5468], ["Ga", 0.5002, 0.3319, 0.5466], ["Ga", 0.667, 0.6679, 0.5463], ["Ga", 0.8333, 0.9992, 0.5469], ["Ga", 0.6669, 0.1681, 0.5462], ["Ga", 0.8349, 0.5004, 0.5465], ["Ga", 0.0009, 0.8351, 0.5464], ["Ga", 0.999, 0.3334, 0.5477], ["N", 0.0, 0.5, 0.5328], ["N", 0.1667, 0.8333, 0.5328], ["N", 0.0, 0.0, 0.5328], ["N", 0.1667, 0.3333, 0.5328], ["N", 0.3333, 0.6667, 0.5328], ["N", 0.3333, 0.1667, 0.5328], ["N", 0.5, 0.5, 0.5328], ["N", 0.6667, 0.8333, 0.5328], ["N", 0.5, 0.0, 0.5328], ["N", 0.6667, 0.3333, 0.5328], ["N", 0.8333, 0.6667, 0.5328], ["N", 0.8333, 0.1667, 0.5328], ["Ga", 0.0, 0.5, 0.4908], ["Ga", 0.1667, 0.8333, 0.4908], ["Ga", 0.0, 0.0, 0.4908], ["Ga", 0.1667, 0.3333, 0.4908], ["Ga", 0.3333, 0.6667, 0.4908], ["Ga", 0.3333, 0.1667, 0.4908], ["Ga", 0.5, 0.5, 0.4908], ["Ga", 0.6667, 0.8333, 0.4908], ["Ga", 0.5, 0.0, 0.4908], ["Ga", 0.6667, 0.3333, 0.4908], ["Ga", 0.8333, 0.6667, 0.4908], ["Ga", 0.8333, 0.1667, 0.4908], ["N", 0.1667, 0.6667, 0.4771], ["N", 0.3333, 1.0, 0.4771], ["N", 0.1667, 0.1667, 0.4771], ["N", 0.3333, 0.5, 0.4771], ["N", 0.5, 0.8333, 0.4771], ["N", 0.5, 0.3333, 0.4771], ["N", 0.6667, 0.6667, 0.4771], ["N", 0.8333, 1.0, 0.4771], ["N", 0.6667, 0.1667, 0.4771], ["N", 0.8333, 0.5, 0.4771], ["N", 0.0, 0.8333, 0.4771], ["N", 1.0, 0.3333, 0.4771], ["Ga", 0.1667, 0.6667, 0.4351], ["Ga", 0.3333, 1.0, 0.4351], ["Ga", 0.1667, 0.1667, 0.4351], ["Ga", 0.3333, 0.5, 0.4351], ["Ga", 0.5, 0.8333, 0.4351], ["Ga", 0.5, 0.3333, 0.4351], ["Ga", 0.6667, 0.6667, 0.4351], ["Ga", 0.8333, 1.0, 0.4351], ["Ga", 0.6667, 0.1667, 0.4351], ["Ga", 0.8333, 0.5, 0.4351], ["Ga", 0.0, 0.8333, 0.4351], ["Ga", 1.0, 0.3333, 0.4351], ["N", 0.0, 0.5, 0.4213], ["N", 0.1667, 0.8333, 0.4213], ["N", 0.0, 0.0, 0.4213], ["N", 0.1667, 0.3333, 0.4213], ["N", 0.3333, 0.6667, 0.4213], ["N", 0.3333, 0.1667, 0.4213], ["N", 0.5, 0.5, 0.4213], ["N", 0.6667, 0.8333, 0.4213], ["N", 0.5, 0.0, 0.4213], ["N", 0.6667, 0.3333, 0.4213], ["N", 0.8333, 0.6667, 0.4213], ["N", 0.8333, 0.1667, 0.4213], ["Ga", 0.0, 0.5, 0.3793], ["Ga", 0.1667, 0.8333, 0.3793], ["Ga", 0.0, 0.0, 0.3793], ["Ga", 0.1667, 0.3333, 0.3793], ["Ga", 0.3333, 0.6667, 0.3793], ["Ga", 0.3333, 0.1667, 0.3793], ["Ga", 0.5, 0.5, 0.3793], ["Ga", 0.6667, 0.8333, 0.3793], ["Ga", 0.5, 0.0, 0.3793], ["Ga", 0.6667, 0.3333, 0.3793], ["Ga", 0.8333, 0.6667, 0.3793], ["Ga", 0.8333, 0.1667, 0.3793], ["N", 0.1667, 0.6667, 0.3656], ["N", 0.3333, 1.0, 0.3656], ["N", 0.1667, 0.1667, 0.3656], ["N", 0.3333, 0.5, 0.3656], ["N", 0.5, 0.8333, 0.3656], ["N", 0.5, 0.3333, 0.3656], ["N", 0.6667, 0.6667, 0.3656], ["N", 0.8333, 1.0, 0.3656], ["N", 0.6667, 0.1667, 0.3656], ["N", 0.8333, 0.5, 0.3656], ["N", 0.0, 0.8333, 0.3656], ["N", 1.0, 0.3333, 0.3656], ["H", 0.3333, 1.0, 0.3437], ["H", 0.1667, 0.1667, 0.3437], ["H", 0.3333, 0.5, 0.3437], ["H", 0.5, 0.8333, 0.3437], ["H", 0.6667, 0.6667, 0.3437], ["H", 0.6667, 0.1667, 0.3437], ["H", 0.8333, 0.5, 0.3437], ["H", 0.0, 0.8333, 0.3437], ["H", 1.0, 0.3333, 0.3437], ["Ga", 0.9999, 0.4976, 0.999], ["Ga", 0.1642, 0.8339, 0.0007], ["Ga", 0.9963, 0.0004, 0.0013], ["Ga", 0.1656, 0.3332, 0.0003], ["Ga", 0.3366, 0.6703, 0.999], ["Ga", 0.3327, 0.1677, 0.0012], ["Ga", 0.4996, 0.5008, 0.9995], ["Ga", 0.6684, 0.8346, 0.0004], ["Ga", 0.4967, 0.9997, 0.001], ["Ga", 0.663, 0.331, 0.9996], ["Ga", 0.8297, 0.6631, 0.0009], ["Ga", 0.8346, 0.1668, 0.0014], ["N", 0.1673, 0.6675, 0.0124], ["N", 0.3306, 0.9993, 0.0146], ["N", 0.1653, 0.1659, 0.0141], ["N", 0.3335, 0.5026, 0.0128], ["N", 0.5019, 0.8356, 0.0139], ["N", 0.4984, 0.334, 0.0142], ["N", 0.6649, 0.6671, 0.0142], ["N", 0.8325, 0.0001, 0.0149], ["N", 0.6655, 0.1659, 0.0135], ["N", 0.8325, 0.4963, 0.0133], ["N", 0.9966, 0.8317, 0.0139], ["N", 0.0002, 0.3343, 0.015], ["Ga", 0.1667, 0.6664, 0.055], ["Ga", 0.333, 1.0, 0.0561], ["Ga", 0.1665, 0.1668, 0.0558], ["Ga", 0.3337, 0.5005, 0.0551], ["Ga", 0.5005, 0.8336, 0.0556], ["Ga", 0.5001, 0.3339, 0.0557], ["Ga", 0.6662, 0.6667, 0.0557], ["Ga", 0.8331, 1.0, 0.0562], ["Ga", 0.6667, 0.1669, 0.0555], ["Ga", 0.8335, 0.499, 0.0553], ["Ga", 0.9994, 0.833, 0.0558], ["Ga", 0.0003, 0.3338, 0.056], ["N", 0.0, 0.5, 0.0695], ["N", 0.1667, 0.8333, 0.0695], ["N", 0.0, 0.0, 0.0695], ["N", 0.1667, 0.3333, 0.0695], ["N", 0.3333, 0.6667, 0.0695], ["N", 0.3333, 0.1667, 0.0695], ["N", 0.5, 0.5, 0.0695], ["N", 0.6667, 0.8333, 0.0695], ["N", 0.5, 0.0, 0.0695], ["N", 0.6667, 0.3333, 0.0695], ["N", 0.8333, 0.6667, 0.0695], ["N", 0.8333, 0.1667, 0.0695], ["Ga", 0.0, 0.5, 0.1115], ["Ga", 0.1667, 0.8333, 0.1115], ["Ga", 0.0, 0.0, 0.1115], ["Ga", 0.1667, 0.3333, 0.1115], ["Ga", 0.3333, 0.6667, 0.1115], ["Ga", 0.3333, 0.1667, 0.1115], ["Ga", 0.5, 0.5, 0.1115], ["Ga", 0.6667, 0.8333, 0.1115], ["Ga", 0.5, 0.0, 0.1115], ["Ga", 0.6667, 0.3333, 0.1115], ["Ga", 0.8333, 0.6667, 0.1115], ["Ga", 0.8333, 0.1667, 0.1115], ["N", 0.1667, 0.6667, 0.1253], ["N", 0.3333, 1.0, 0.1253], ["N", 0.1667, 0.1667, 0.1253], ["N", 0.3333, 0.5, 0.1253], ["N", 0.5, 0.8333, 0.1253], ["N", 0.5, 0.3333, 0.1253], ["N", 0.6667, 0.6667, 0.1253], ["N", 0.8333, 1.0, 0.1253], ["N", 0.6667, 0.1667, 0.1253], ["N", 0.8333, 0.5, 0.1253], ["N", 0.0, 0.8333, 0.1253], ["N", 1.0, 0.3333, 0.1253], ["Ga", 0.1667, 0.6667, 0.1673], ["Ga", 0.3333, 1.0, 0.1673], ["Ga", 0.1667, 0.1667, 0.1673], ["Ga", 0.3333, 0.5, 0.1673], ["Ga", 0.5, 0.8333, 0.1673], ["Ga", 0.5, 0.3333, 0.1673], ["Ga", 0.6667, 0.6667, 0.1673], ["Ga", 0.8333, 1.0, 0.1673], ["Ga", 0.6667, 0.1667, 0.1673], ["Ga", 0.8333, 0.5, 0.1673], ["Ga", 0.0, 0.8333, 0.1673], ["Ga", 1.0, 0.3333, 0.1673], ["N", 0.0, 0.5, 0.181], ["N", 0.1667, 0.8333, 0.181], ["N", 0.0, 0.0, 0.181], ["N", 0.1667, 0.3333, 0.181], ["N", 0.3333, 0.6667, 0.181], ["N", 0.3333, 0.1667, 0.181], ["N", 0.5, 0.5, 0.181], ["N", 0.6667, 0.8333, 0.181], ["N", 0.5, 0.0, 0.181], ["N", 0.6667, 0.3333, 0.181], ["N", 0.8333, 0.6667, 0.181], ["N", 0.8333, 0.1667, 0.181], ["Ga", 0.0, 0.5, 0.223], ["Ga", 0.1667, 0.8333, 0.223], ["Ga", 0.0, 0.0, 0.223], ["Ga", 0.1667, 0.3333, 0.223], ["Ga", 0.3333, 0.6667, 0.223], ["Ga", 0.3333, 0.1667, 0.223], ["Ga", 0.5, 0.5, 0.223], ["Ga", 0.6667, 0.8333, 0.223], ["Ga", 0.5, 0.0, 0.223], ["Ga", 0.6667, 0.3333, 0.223], ["Ga", 0.8333, 0.6667, 0.223], ["Ga", 0.8333, 0.1667, 0.223], ["N", 0.1667, 0.6667, 0.2368], ["N", 0.3333, 1.0, 0.2368], ["N", 0.1667, 0.1667, 0.2368], ["N", 0.3333, 0.5, 0.2368], ["N", 0.5, 0.8333, 0.2368], ["N", 0.5, 0.3333, 0.2368], ["N", 0.6667, 0.6667, 0.2368], ["N", 0.8333, 1.0, 0.2368], ["N", 0.6667, 0.1667, 0.2368], ["N", 0.8333, 0.5, 0.2368], ["N", 0.0, 0.8333, 0.2368], ["N", 1.0, 0.3333, 0.2368], ["H", 0.3333, 1.0, 0.2587], ["H", 0.1667, 0.1667, 0.2587], ["H", 0.3333, 0.5, 0.2587], ["H", 0.5, 0.8333, 0.2587], ["H", 0.6667, 0.6667, 0.2587], ["H", 0.6667, 0.1667, 0.2587], ["H", 0.8333, 0.5, 0.2587], ["H", 0.0, 0.8333, 0.2587], ["H", 1.0, 0.3333, 0.2587], ["O", 0.5168, 0.7797, 0.9042], ["B", 0.05, 0.2384, 0.8795], ["O", 0.4676, 0.8148, 0.681], ["O", 0.8893, 0.756, 0.8157], ["O", 0.3925, 0.5779, 0.6867], ["O", 0.121, 0.3805, 0.7534], ["O", 0.9179, 0.1908, 0.8676], ["O", 0.9925, 0.9942, 0.961], ["O", 0.4087, 0.2513, 0.8368], ["O", 0.4733, 0.8918, 0.7697], ["O", 0.2155, 0.653, 0.6791], ["O", 0.1531, 0.8524, 0.9609], ["Ta", 0.5797, 0.2467, 0.8309], ["Ta", 0.6635, 0.5245, 0.936], ["O", 0.4744, 0.0004, 0.9614], ["O", 0.5027, 0.4935, 0.6382], ["O", 0.2866, 0.8065, 0.9132], ["O", 0.22, 0.0118, 0.8178], ["B", 0.1064, 0.1699, 0.6527], ["B", 0.3259, 0.9695, 0.6419], ["O", 0.5588, 0.3955, 0.7298], ["Ta", 0.1983, 0.6335, 0.8374], ["O", 0.8299, 0.8491, 0.7712], ["Ta", 0.2868, 0.4629, 0.7752], ["O", 0.5134, 0.5755, 0.8574], ["O", 0.7886, 0.9981, 0.9085], ["Ta", 0.6289, 0.0612, 0.7799], ["Ta", 0.7469, 0.1415, 0.8875], ["B", 0.8752, 0.8506, 0.7441], ["O", 0.2452, 0.8927, 0.7512], ["O", 0.3358, 0.1877, 0.7271], ["O", 0.4904, 0.3047, 0.6831], ["B", 0.3077, 0.9645, 0.8106], ["O", 0.1882, 0.7529, 0.8668], ["O", 0.4568, 0.9798, 0.639], ["O", 0.7279, 0.8237, 0.8446], ["O", 0.2219, 0.9409, 0.6956], ["O", 0.0084, 0.4754, 0.96], ["O", 0.6829, 0.4458, 0.8255], ["Ta", 0.1145, 0.7923, 0.7231], ["O", 0.1489, 0.324, 0.9617], ["O", 0.8475, 0.9225, 0.7238], ["O", 0.997, 0.9027, 0.9137], ["O", 0.3045, 0.0588, 0.9133], ["B", 0.0092, 0.2898, 0.7376], ["O", 0.1675, 0.4846, 0.8557], ["O", 0.7486, 0.0615, 0.7461], ["O", 0.171, 0.1746, 0.6794], ["O", 0.9513, 0.7859, 0.7369], ["O", 0.2197, 0.5834, 0.7968], ["B", 0.4818, 0.5497, 0.8312], ["B", 0.1723, 0.7352, 0.8954], ["O", 0.6946, 0.8566, 0.9611], ["Ta", 0.1518, 0.9882, 0.9393], ["O", 0.6976, 0.2281, 0.8033], ["O", 0.1447, 0.2964, 0.6411], ["B", 0.0872, 0.6122, 0.6692], ["Ta", 0.7209, 0.2001, 0.7158], ["O", 0.2558, 0.8236, 0.8052], ["O", 0.5605, 0.1039, 0.6893], ["O", 0.3653, 0.633, 0.7542], ["Ta", 0.6131, 0.9887, 0.6674], ["Ta", 0.5497, 0.6327, 0.6641], ["O", 0.6535, 0.8124, 0.6443], ["Ta", 0.8358, 0.9038, 0.8105], ["O", 0.8555, 0.6816, 0.6388], ["Ta", 0.448, 0.8547, 0.933], ["O", 0.8586, 0.1717, 0.9625], ["B", 0.8548, 0.0442, 0.7332], ["B", 0.5913, 0.3642, 0.7037], ["O", 0.4072, 0.7377, 0.8407], ["Ta", 0.2067, 0.1765, 0.8302], ["Ta", 0.8604, 0.6005, 0.8344], ["O", 0.8071, 0.6402, 0.9622], ["O", 0.3297, 0.1, 0.6436], ["O", 0.457, 0.5441, 0.8046], ["O", 0.7645, 0.0724, 0.6939], ["O", 0.7074, 0.6966, 0.9159], ["O", 0.8047, 0.5063, 0.9141], ["O", 0.7242, 0.9901, 0.8014], ["O", 0.8901, 0.643, 0.873], ["O", 0.3737, 0.3746, 0.7574], ["O", 0.7324, 0.0875, 0.6366], ["Ta", 0.2839, 0.743, 0.7683], ["O", 0.9181, 0.3229, 0.7246], ["O", 0.1352, 0.6468, 0.7392], ["Ta", 0.5595, 0.7915, 0.8642], ["O", 0.4539, 0.0562, 0.8096], ["O", 0.7172, 0.392, 0.641], ["O", 0.6261, 0.3135, 0.9606], ["O", 0.0061, 0.0505, 0.8183], ["O", 0.6194, 0.9786, 0.862], ["O", 0.7243, 0.3795, 0.7], ["Ta", 0.4851, 0.1776, 0.9333], ["Ta", 0.8137, 0.5441, 0.6652], ["O", 0.0225, 0.0417, 0.6413], ["O", 0.0014, 0.6429, 0.6874], ["O", 0.6844, 0.5926, 0.6828], ["O", 0.8401, 0.282, 0.9135], ["O", 0.9995, 0.5679, 0.8243], ["O", 0.3222, 0.1499, 0.9614], ["O", 0.6628, 0.2347, 0.8641], ["O", 0.5299, 0.3403, 0.9142], ["O", 0.1444, 0.2079, 0.8652], ["O", 0.0069, 0.5344, 0.6458], ["B", 0.9146, 0.5975, 0.8991], ["O", 0.2161, 0.3106, 0.8061], ["Ta", 0.8213, 0.8806, 0.9311], ["Ta", 0.9973, 0.3198, 0.9417], ["Ta", 0.3107, 0.137, 0.6878], ["O", 0.3786, 0.717, 0.9603], ["O", 0.5191, 0.5031, 0.9606], ["O", 0.6114, 0.1759, 0.7478], ["O", 0.9874, 0.1559, 0.7355], ["B", 0.4224, 0.3182, 0.7385], ["O", 0.3708, 0.653, 0.6416], ["B", 0.3499, 0.6732, 0.6719], ["O", 0.5637, 0.07, 0.9135], ["O", 0.2058, 0.8494, 0.6387], ["O", 0.0489, 0.6494, 0.9086], ["O", 0.082, 0.2929, 0.9062]]}, "definitions": "The barrier for holes is the channel's valence edge less the insulator's, and that for electrons is the insulator's conduction edge less the channel's. By our own rule, the glass's valence edge passes over one filled level for every 20 anions, which in oxides usually puts it 0.2 to 0.7 eV under the highest, and with nitrogen can put it further. Its conduction edge passes over up to as many empty levels that are spread over fewer than ten atoms.", "run_times": ["r²SCAN and HSE06 on the channel's crystal (4 atoms): 11 s on 16 vCPUs (Intel Xeon).", "melt, quench and vibrations of the glass with PET-MAD, 6 runs (105 atoms): 1,685 to 2,879 s each on 4 vCPUs (AMD EPYC).", "r²SCAN relaxation of the glass in the DFT code, 6 runs (105 atoms): 260 to 585 s each on 16 vCPUs (AMD EPYC, Intel Xeon).", "levels of the glass in the DFT code, once with HSE06 and twice with dielectric-dependent PBE0, 6 runs (105 atoms): 234 to 442 s each on 16 vCPUs (AMD EPYC).", "melt and quench of the insulator on the channel with PET-MAD, 10 runs (289 atoms): 1,073 to 2,829 s each on 16 vCPUs (AMD EPYC).", "r²SCAN relaxation of the stack in the DFT code, 10 runs (379 atoms): 399 to 1,806 s each on 16 vCPUs (AMD EPYC, Intel Xeon)."]}